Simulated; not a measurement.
{"property": "core-level binding energies and their shifts (XPS)", "surface": "bare Si(100), with buckled dimers (p(2×2))", "species": "AlMe3 (trimethylaluminium), after a reaction on the surface. It is split into C2H6Al (bonded to the surface's Si) and CH3 (bonded to the surface's Si). Within the adsorbate 1 Al–C bond opened.", "structure_from": "r²SCAN+rVV10 in our DFT code relaxed it, after a search with a learned potential. That search was for the whole adsorbate and met this product on the way, so other products may lie lower, and the barrier to it wasn't calculated. In that functional it lies at -2.84 eV from the clean slab and the free adsorbate.", "series": ["Core levels of the products of the adsorption of the methylaluminium chlorides on bare Si(100), with buckled dimers (p(2×2)), changing the number of Cl", "Core levels of the products of the adsorption of compounds of Al on bare Si(100), with buckled dimers (p(2×2)), changing the ligands", "Core levels of the products of the adsorption of the compounds MMe3 on bare Si(100), with buckled dimers (p(2×2)), changing the central atom M", "Core levels of the products of the adsorption of AlMe3 on the bare (100) faces of group IV, changing the crystal", "Core levels of the products of the adsorption of AlMe3 on Si(100), changing how the surface is ended"], "slab": "The slab was cut from the bulk crystal, with 7 atomic layers and an H-capped back. The lowest 2 layers and their H are held. Here its cell has 56 Si, 25 H, Al and 3 C in all, on 1.18 nm², which makes 0.85 of the added species per nm². The p(2×2) buckling stands in for the real face's closely related c(4×2).", "definition": "A binding energy is the energy that takes one electron out of that atom's core shell, with the other electrons relaxed and the nuclei held, as in the main line of an X-ray photoelectron spectrum (XPS). It counts from the clean face's vacuum level, with the substrate's own lines held where they are on the clean face, as spectra are aligned in practice. A measured spectrum counts from the sample's Fermi level, and so lies several eV lower, so it's the distances between the lines here, the substrate's included, that compare with one. A shift is this line less the other, so that a positive one is a higher binding energy. Its initial-state part is the change in the depth of the shell's Kohn–Sham level without a hole, and its final-state part is the rest, which is negative where the hole is better screened. Satellites, multiplets and vibrations are left out.", "method": "Plane-wave PAW DFT in VASP 6.6.1, in r²SCAN, HSE06 and PBEsol, all on that one structure, with a cutoff of 450 eV, real-space projectors, Gaussian smearing of 0.05 eV, a shifted 2×2 mesh, and the Coulomb kernel cut off across the vacuum. The PAW files are Si_GW, H, Al_GW and C. Each energy is the difference of two self-consistent total energies, with and without the hole (ΔSCF). The hole is spherical and has no spin, and the rest of the core is frozen. The runs have no spin. The electron leaves the slab. Our own classical correction turns the thin slab, with a hole in every cell, into a thick solid with one hole. It treats the hole as a charge in a layered dielectric (after Komsa and Pasquarello, Phys. Rev. Lett. 110, 095505, 2013), whose permittivity is the slab's own answer to a field in r²SCAN. With a hole the bands' fillings are held, with few or no empty bands, so VASP's warnings of too few bands and of their order are expected. The energy is minimised until a step gains under 3 meV, or for at most 16 steps (twice, if those still gain over 30), in PBEsol from the ground state's orbitals, and then in each other functional from the last one's. That aims at the state which grows out of the ground state, though where the hole pulls an empty level down, electrons can drift into it. HSE06 took one point of that mesh, plus r²SCAN's change from there to the whole mesh. Charges are Bader's, from critic2, and count the hole's own. They're only a rough guide to a shift, since a hole makes its atom's basin swell, and the border between two atoms of one element moves easily. So a species' gain of Bader electrons overstates what the hole draws from the slab, most of all where its atom is bonded to the surface. A bond here is a distance within about 0.4 Å of the sum of two covalent radii. For H that is 0.3 Å, so a line's fragment may be named without an H that bridges to the surface.", "scale": "The calculation gives only differences, so each functional is made to match one measured line of each element, which no shift depends on: Al 2p3/2 at 72.7 eV from the Fermi level in aluminium (as given by Preobrajenski et al., 2021), with HSE06 made to match r²SCAN on AlCl3 gas instead; C 1s at 290.84 eV in CH4 gas (as given by Wang and Chong, 2025); Si 2p3/2 at 107.1 eV in SiH4 gas (our estimate from the 107.3 eV that Ozaki et al., 2016 give for Si 2p, which we take for the doublet's centre). ", "known_errors": "Our lab check was on bare and ended faces of Si, Ge, diamond and SiC, small organic molecules on Si and Ge, and bare III–V faces. r²SCAN missed 31 measured shifts between two lines of one element in one sample by 0.12 eV on average, or 25% of their mean size (HSE06 by 0.12 eV and PBEsol by 0.14 eV), and by 0.6 at most, and had the right sign in 24 of the 25 of 0.2 eV or more. It missed 6 distances between lines of unlike elements by 0.17 eV on average, or 0.06% (HSE06 by 0.16 eV and PBEsol by 0.24 eV), and by 0.3 at most. In a change of those from one species or surface to another it missed by 0.23 eV, or 25% of the changes' mean size. That met our own marks. It had no case like this one, with such a species on this sort of substrate, so these values' errors may be larger. The scale of Al is set in a metallic crystal, and carries over to other materials less well. On such scales r²SCAN's binding energies of gases were off from measurements by -0.1 to +0.1 eV for Sn, -1.2 to -0.3 eV for Ti, -1.1 to -0.3 eV for Cr, +0.3 to +0.4 eV for Fe and +0.2 to +0.9 eV for Co (at most 0.3%), and no other element was tested. A distance between such a line and another element's has that error too, and shifts between like compounds should be surer. On the molecules by which we chose the PAW files, r²SCAN's shifts differed on average from those of all-electron PySCF, whose whole core relaxes, by 0.15 eV for Al (6%; 6 molecules; 0.09 eV in the final-state part alone), 0.05 eV for C (1%; 10 molecules; 0.03 eV in the final-state part alone) and 0.18 eV for Si (7%; 6 molecules; 0.11 eV in the final-state part alone). In tests on a few insulators and semiconductors, a line moved by 0.03 eV on average and 0.16 at most with the holes twice as far apart, at the same coverage (21 holes, in PBEsol); by 0.03 eV on average and 0.10 at most with a thicker slab (9 holes, in PBEsol); by 0.01 eV on average and 0.08 at most with a finer k-mesh (15 holes, in PBEsol); by 0.03 eV on average and 0.13 at most with a cutoff of 600 eV and exact projectors (9 holes, in r²SCAN). No shift of a surface species from a free molecule was checked against measurements, and such a one also has the error of the face's vacuum level. The lines are for this coverage, and include the field of the species in the other cells. In three PBEsol tests outside metals, a quarter of the coverage moved a line by 0.14 to 0.37 eV, or 14 to 27% of the species' change to the vacuum level. A line also depends on its structure: bonds 0.02 Å shorter moved one molecule's Hf 4f by 0.22 eV.", "substrate": {"about": "Its own lines are of a hole on one atom near the clean slab's middle, which is only 4 Å under its outermost atoms, moved by their initial-state shifts to the mean of that element's atoms there.", "binding_energy_eV": {"Si 2p3/2": {"r²SCAN": 104.24, "HSE06": 104.29, "PBEsol": 104.34}}, "standard_deviation_of_those_atoms'_levels_in_r²SCAN_eV": {"Si": 0.17}, "electronic_permittivity_in_the_slab's_middle_in_r²SCAN": 12.4, "change_of_the_vacuum_level_from_the_clean_face's_in_r²SCAN_eV": -0.19}, "lines": [{"line": "Al 2p3/2", "atom": "Al1", "which_is": "Al in C2H6Al, bonded to 2 C, and to 2 Si of the surface", "atoms_like_it_with_itself": 1, "bond_lengths_ang": {"C": [1.96, 1.97], "surface Si": [2.58, 2.69]}, "height_over_the_clean_face's_outermost_heavy_atom_ang": 1.7, "binding_energy_eV": {"r²SCAN": 77.28, "HSE06": 77.23, "PBEsol": 77.27}, "shifts": [{"from": "free AlMe3's Al bonded to 3 C", "eV": {"r²SCAN": -2.06, "HSE06": -2.07, "PBEsol": -2.05}, "initial-state_part_in_r²SCAN_eV": 0.66, "final-state_part_in_r²SCAN_eV": -2.72}], "in_r²SCAN": {"bader_charge_without_and_with_the_hole_e": [2.11, 1.45], "species'_gain_of_bader_electrons_with_the_hole": 1.16, "correction_for_the_hole's_images_already_included_eV": 2.64}}, {"line": "C 1s", "atom": "C2", "which_is": "C in CH3, bonded to 3 H, and to Si of the surface", "atoms_like_it_with_itself": 1, "bond_lengths_ang": {"H": [1.09, 1.09, 1.09], "surface Si": [1.88]}, "height_over_the_clean_face's_outermost_heavy_atom_ang": 1.5, "binding_energy_eV": {"r²SCAN": 288.92, "HSE06": 288.91, "PBEsol": 288.9}, "shifts": [{"from": "free AlMe3's C bonded to 3 H and Al", "eV": {"r²SCAN": -0.54, "HSE06": -0.57, "PBEsol": -0.64}, "initial-state_part_in_r²SCAN_eV": 1.42, "final-state_part_in_r²SCAN_eV": -1.96}], "in_r²SCAN": {"bader_charge_without_and_with_the_hole_e": [-0.62, -1.41], "species'_gain_of_bader_electrons_with_the_hole": 0.26, "correction_for_the_hole's_images_already_included_eV": 2.68}}, {"line": "C 1s", "atom": "C3", "which_is": "C in C2H6Al, bonded to 3 H and Al", "atoms_like_it_with_itself": 2, "bond_lengths_ang": {"H": [1.09, 1.09, 1.09], "Al": [1.96]}, "height_over_the_clean_face's_outermost_heavy_atom_ang": 3.2, "binding_energy_eV": {"r²SCAN": 288.07, "HSE06": 288.06, "PBEsol": 288.15}, "shifts": [{"from": "free AlMe3's C bonded to 3 H and Al", "eV": {"r²SCAN": -1.39, "HSE06": -1.42, "PBEsol": -1.39}, "initial-state_part_in_r²SCAN_eV": 0.32, "final-state_part_in_r²SCAN_eV": -1.71}], "in_r²SCAN": {"bader_charge_without_and_with_the_hole_e": [-0.71, -1.34], "species'_gain_of_bader_electrons_with_the_hole": 0.26, "range_of_the_like_atoms'_initial-state_shifts_from_this_one_eV": [0.0, 0.06], "correction_for_the_hole's_images_already_included_eV": 3.08}}, {"line": "Si 2p3/2", "atom": "Si4", "which_is": "surface Si bonded to 3 Si, and to C of the species", "atoms_like_it_with_itself": 1, "bond_lengths_ang": {"Si": [2.37, 2.37, 2.41], "species C": [1.88]}, "height_over_the_clean_face's_outermost_heavy_atom_ang": -0.2, "binding_energy_eV": {"r²SCAN": 104.47, "HSE06": 104.53, "PBEsol": 104.53}, "shifts": [{"from": "the substrate's own line", "eV": {"r²SCAN": 0.23, "HSE06": 0.23, "PBEsol": 0.19}, "initial-state_part_in_r²SCAN_eV": 0.02, "final-state_part_in_r²SCAN_eV": 0.21}], "in_r²SCAN": {"bader_charge_without_and_with_the_hole_e": [0.87, -0.6], "correction_for_the_hole's_images_already_included_eV": 2.42}}, {"line": "Si 2p3/2", "atom": "Si5", "which_is": "surface Si bonded to 3 Si, and to Al of the species", "atoms_like_it_with_itself": 2, "bond_lengths_ang": {"Si": [2.36, 2.4, 2.41], "species Al": [2.58]}, "height_over_the_clean_face's_outermost_heavy_atom_ang": -0.1, "binding_energy_eV": {"r²SCAN": 103.63, "HSE06": 103.69, "PBEsol": 103.81}, "shifts": [{"from": "the substrate's own line", "eV": {"r²SCAN": -0.62, "HSE06": -0.6, "PBEsol": -0.53}, "initial-state_part_in_r²SCAN_eV": -0.63, "final-state_part_in_r²SCAN_eV": 0.01}], "in_r²SCAN": {"bader_charge_without_and_with_the_hole_e": [-0.3, -1.42], "range_of_the_like_atoms'_initial-state_shifts_from_this_one_eV": [0.0, 0.28], "correction_for_the_hole's_images_already_included_eV": 2.41}}], "agreement_of_the_functionals": {"shifts_whose_sign_they_agree_on": 5, "shifts_whose_sign_they_disagree_on": 0, "their_mean_span": "0.06 eV, or 6% of the shifts' mean size"}, "clean_face's_top_atoms'_binding_energies_in_r²SCAN_eV": ["Si bonded to 3 Si, 0.0 Å deep: 103.74", "Si bonded to 4 Si, 1.5 Å deep: 104.27", "Si bonded to 3 Si, 0.7 Å deep: 104.46"], "structure": {"about": "In Å, with z along the outward normal. The atoms with lines are numbered, and the rest of the species and the slab's nearest atoms follow.", "cell_ang": [[10.872, 0.0, 0.0], [0.0, 10.872, 0.0], [0.0, 0.0, 24.0]], "atoms": ["Al1 0.00 0.00 0.00", "C2 -4.05 1.48 -0.21", "C3 -0.79 0.91 1.56", "Si4 -3.43 0.88 -1.89", "Si5 -1.68 -0.77 -1.80", "C 1.58 -1.15 0.20", "H 2.31 -0.64 0.84", "H 2.07 -1.37 -0.75", "H 1.34 -2.11 0.67", "H -4.43 0.64 0.37", "H -3.24 1.95 0.36", "H -4.86 2.21 -0.33", "H -1.20 1.89 1.32", "H -1.59 0.31 2.01", "H -0.02 1.05 2.32", "Si -0.07 0.16 -3.27", "Si -5.25 0.02 -3.15", "Si -2.64 2.67 -3.22", "Si -2.72 -2.55 -3.02", "Si 0.87 1.79 -1.80", "Si -8.10 -2.80 -3.13", "Si -8.99 -4.47 -1.68", "Si -6.03 -2.03 -2.38", "Si -3.97 -1.33 -4.61", "Si -1.33 1.41 -4.75"]}, "run_times": ["the ground state of a slab in VASP, in PBEsol and then r²SCAN, with its answer to a field (85 atoms): 469 s on 16 vCPUs (AMD EPYC).", "the ground state of a slab in VASP, in PBEsol and then r²SCAN and then HSE06 (85 atoms): 469 s on 16 vCPUs (AMD EPYC).", "a core hole of a slab in VASP, in PBEsol and then r²SCAN, 5 runs (85 atoms): 169 to 314 s each on 16 vCPUs (AMD EPYC, Intel Xeon).", "a core hole of a slab in VASP, in PBEsol and then r²SCAN and then HSE06, 5 runs (85 atoms): 295 to 387 s each on 16 vCPUs (AMD EPYC, Intel Xeon)."]}